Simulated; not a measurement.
{"formula": "Nb6MnAl2", "space_group": "P-62m", "property": "optical response and colour of a metal", "method": {"name": "r²SCAN", "program": "dft", "known_error": "In our tests on 21 metals, its reflectance near 633 nm missed the measured one by 4 percentage points in the median, but by 19 to 28 in copper, TiN and AuAl₂, and in an earlier test by 38 in VN."}, "notes": ["The spectrum is that of independent particles, without local fields or spin–orbit coupling. The free electrons' damping isn't calculated, but taken as 0.1 eV. The transitions between bands are smeared by 0.1 eV, and their lifetimes, which would smooth peaks and dips, are left out.", "A reflectance is a flat surface's at normal incidence, and the colour is that of its mirror reflection in daylight. They and ε are means over polarisations. The film is free-standing and has that mean ε, and the sunlight is AM1.5G. The sphere is far smaller than the wavelength, and a value for a range is a mean over photon energy.", "These are the figures of the magnetic order that is given, and can change much with that order. The plasma energy and colour can be far off if the moments are false.", "The lowest plasmon is taken as the first energy at which ε₁ rises through zero with an ε₂ under 2, or under 5 if that zero is sharp. The strongest peak of energy loss can lie far higher. Over 8 eV ε₁ often grazes zero, so the plasmon can be many eV wide, and another zero could have counted. Its energy hasn't been tested against measurement.", "The remaining notes are on the crystal's structure and ground state.", "r²SCAN can give a metal moments that are too large, or that the real one lacks, and can choose the wrong order."], "values": {"unscreened_plasma_energy_of_free_electrons_eV": 3.75, "least_unscreened_plasma_energy_over_polarisations_eV": 2.33, "polarisation_of_plasmon_and_onset": "along c", "lowest_plasmon_eV": 19.36, "interband_onset_eV": null, "reflectance_percent": {"450 nm": 57, "550 nm": 56, "633 nm": 56, "650 nm": 57}, "permittivity_at_633_nm": {"ε1": 2.5, "ε2": 25}, "interband_ε2": {"0.5 eV": 70, "0.75 eV": 49, "1 eV": 40, "1.25 eV": 36, "1.5 eV": 33, "2 eV": 25, "3 eV": 19, "5 eV": 12}, "colour_CIELAB": {"L*": 80, "a*": 1, "b*": 0, "C*": 1}, "sunlight_absorbed_by_an_opaque_piece_percent": 40, "daylight_through_a_10_nm_film_percent": 17, "width_of_hyperbolic_range_eV": 0.0, "absorption_of_a_small_sphere_in_water_um2_per_um3": {"400 to 700 nm": 11, "700 to 1350 nm": 3.9}, "mean_interband_ε2_from_800_to_2500_nm": 43}, "structure": {"cell": {"a": 7.33, "c": 3.289}, "sites": [["Nb", "3f", 0.409, 0, 0], ["Nb", "3g", 0.7449, 0, 0.5], ["Mn", "1a", 0, 0, 0], ["Al", "2d", "1/3", "2/3", 0.5]], "relaxed_in": "r²SCAN", "starting_structure": "a calculated one from the Alexandria database"}, "ground_state": {"method": "r²SCAN", "program": "dft", "energy_above_hull_meV_per_atom": 120, "magnetic_order": "ferromagnetic"}, "notes_on_the_results": {"notes": ["The free electrons' plasma energy is 3.75 eV (2.3 across c and 5.6 along c). The plasmon is given for light polarised along c, where the crystal conducts best. That polarisation's ε₁ first rises through zero at 2.18 eV, but with an ε₂ of 23 that is too damped to count as a plasmon. The lowest zero that is sharp, or has little loss, is the plasmon at 19.36 eV.", "For light polarised along c, the ε₂ of the transitions between bands is already over 1 at 0.3 eV, the lowest energy that is looked at, so no onset is given. A clear window, in which it stays under 1 just above the plasmon, is looked for only where the plasmon lies under 5 eV.", "At 633 nm, by axis, ε is 4.2 + 26i across c and −1.0 + 24i along c.", "The absorption of a small sphere of it in water has no strong, clear peak between 0.5 and 5 eV, but rises to 44 μm² per μm³ by 5 eV. The sphere's plasmon needs ε₁ near −3.5 and a small ε₂.", "From 0.36 eV to 2.18 eV, ε₁ is negative for one polarisation and positive for another, and that is the widest of several such stretches. But to count as hyperbolic it has to be larger in size than ε₂ in both, and no such range is 0.05 eV wide. Within that stretch it comes nearest at 1.31 eV, where ε is 12 + 35i across c and −13 + 36i along c."]}, "run_times": {"this_property": ["r²SCAN single point with independent-particle optics (9 atoms, 735 k-points, 133 bands, k·p interpolation between the k-points, spin-polarised): 4.2 min on 4 vCPUs (Intel Xeon)."]}}